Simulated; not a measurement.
{"formula": "YPt2B", "space_group": "P6_222", "property": "Seebeck coefficient against doping and temperature", "of": {"carriers": "holes"}, "method": {"name": "Boltzmann equation at a constant relaxation time, on r²SCAN's bands with spin–orbit coupling", "program": "The DFT code and BoltzTraP2 26.3.1", "known_error": "In our tests on six undoped semimetals at 300 K, it had the wrong sign in four, and missed the measured coefficients by 9 to 177 μV/K. In later tests with the DFT code on ScAs and WSi₂, whose bands overlap by over 1 eV, it had the right signs, and missed their small coefficients by up to 7 μV/K. Our only test on a doped crystal whose bands overlap by over 0.1 eV in r²SCAN was Cu₃SbSe₄, which is really a semiconductor, and there it missed measured coefficients by up to 340 μV/K."}, "notes": ["BoltzTraP2 interpolated the bands from 503 k-points that symmetry leaves distinct, and misses further points near the edges by about 3 meV.", "Each mass is that of one parabolic band with as many holes and the same conductivity or Seebeck coefficient. Those are of the holes alone, and count the undoped crystal's own among them.", "The values without an axis are for grains of all orientations side by side.", "While one sign of carrier conducts, the coefficient depends on how the relaxation time changes with energy, and not on its length. The second set of values has scattering in proportion to the density of states, which in doped crystals missed measurements by more, nearly always falling short, and sometimes had the wrong sign. Among undoped semimetals it had the measured sign in CoSi, NbP, NbAs, TaAs and ScAs, but on r²SCAN's bands not in Fe₂VAl.", "Doping only moves the Fermi level in the static crystal's bands, which is crude at 10²¹ per cm³. Phonon drag and polarons are left out, and whether the crystal can be so doped or so heated isn't calculated."], "caution": "Some of these results are doubtful; see the notes after them.", "structure": {"cell": {"a": 5.322, "c": 7.963}, "sites": [["Y", "3c", 0.5, 0, 0], ["Pt", "6i", 0.1525, 0.305, 0], ["B", "3d", 0.5, 0, 0.5]], "relaxed_in": "r²SCAN", "starting_structure": "a calculated one from the Materials Project"}, "values": {"net_doping_per_cm3": [1e+18, 1e+19, 1e+20, 1e+21], "seebeck_coefficient_microvolt_per_K": {"300 K": [-9, -8, -6, 13], "600 K": [-18, -18, -14, 16], "900 K": [-30, -30, -26, 7]}, "seebeck_coefficient_with_scattering_by_density_of_states_microvolt_per_K": {"300 K": [-51, -51, -49, -3], "600 K": [-68, -68, -67, -25], "900 K": [-67, -66, -66, -42]}, "seebeck_coefficient_by_axis_microvolt_per_K": {"a": {"300 K": [-5, -5, -3, 14], "600 K": [-18, -18, -15, 15], "900 K": [-37, -37, -33, 2]}, "c": {"300 K": [-12, -12, -10, 11], "600 K": [-17, -17, -14, 17], "900 K": [-22, -22, -19, 13]}}, "conductivity_over_relaxation_time_1e18_per_ohm_m_s": {"300 K": [38, 38, 38, 39], "600 K": [43, 43, 43, 43], "900 K": [50, 50, 50, 48]}, "conductivity_over_relaxation_time_by_axis_1e18_per_ohm_m_s": {"a": {"300 K": [29, 29, 29, 31], "600 K": [33, 33, 32, 33], "900 K": [38, 38, 38, 37]}, "c": {"300 K": [57, 57, 57, 56], "600 K": [64, 64, 64, 64], "900 K": [73, 73, 73, 72]}}, "undoped_seebeck_coefficient_microvolt_per_K": {"300 K": -9, "600 K": -18, "900 K": -30}, "undoped_seebeck_coefficient_with_scattering_by_density_of_states_microvolt_per_K": {"300 K": -51, "600 K": -68, "900 K": -67}, "undoped_seebeck_coefficient_by_axis_microvolt_per_K": {"a": {"300 K": -5, "600 K": -19, "900 K": -37}, "c": {"300 K": -12, "600 K": -18, "900 K": -22}}, "undoped_conductivity_over_relaxation_time_1e18_per_ohm_m_s": {"300 K": 38, "600 K": 43, "900 K": 50}, "undoped_conductivity_over_relaxation_time_by_axis_1e18_per_ohm_m_s": {"a": {"300 K": 29, "600 K": 33, "900 K": 38}, "c": {"300 K": 57, "600 K": 64, "900 K": 73}}, "undoped_carriers_of_each_sign_per_cm3": {"300 K": 4.9e+20, "600 K": 5.9e+20, "900 K": 7.2e+20}, "fermi_level_below_the_valence_band_top_eV": {"300 K": [0.13, 0.13, 0.14, 0.2], "600 K": [0.12, 0.12, 0.13, 0.2], "900 K": [0.1, 0.11, 0.11, 0.19]}, "conductivity_mass_in_electron_masses": {"300 K": [1.0, 1.0, 1.1, 1.4], "600 K": [1.2, 1.2, 1.2, 1.4], "900 K": [1.3, 1.3, 1.3, 1.4]}, "seebeck_mass_in_electron_masses": {"300 K": [1.6, 1.6, 1.7, 2.2], "600 K": [1.8, 1.8, 1.9, 2.1], "900 K": [1.9, 1.9, 1.9, 1.9]}, "highest_power_factor_over_relaxation_time_1e10_W_per_m_K2_s": {"300 K": 0.63, "600 K": 1.1, "900 K": 0.26}, "doping_at_that_power_factor_per_cm3": {"300 K": 1e+21, "600 K": 1e+21, "900 K": 1e+21}, "seebeck_coefficient_at_that_power_factor_microvolt_per_K": {"300 K": 13, "600 K": 16, "900 K": 7}, "overlap_of_these_bands_eV": 0.34}, "ground_state": {"method": "r²SCAN", "program": "dft", "energy_above_hull_meV_per_atom": 0, "magnetic_order": "none"}, "notes_on_the_results": {"notes": ["The undoped crystal's own electrons and holes change the coefficient by 10 μV/K or more up to 10²¹ per cm³ at 300 K, up to 10²¹ at 600 K and up to 10²¹ at 900 K, and the second set's often at heavier doping and lower temperature too. Those values, of which some even have their sign reversed, hang on the overlap, and on giving electrons and holes the same relaxation time. r²SCAN can close a real gap. HSE06 gives these bands no gap.", "The bands have an overlap of 0.34 eV, against an overlap of 0.33 eV without spin–orbit coupling. A narrow gap or an overlap can change much with the method, and these results with it.", "Within 0.3 eV of their top, the valence bands have maxima at a point near k = (0.17, 0.17, 0.5) (6 valleys, with one spin), at a point near k = (0.14, 0.14, 0.5) (6 valleys, with one spin, 0.14 eV lower) and at Γ (one valley, 0.25 eV lower). Here k is in the reciprocal axes of the conventional cell. Valleys with a barrier of under 15 meV between them count as one. Where the coupling parts the spins, a valley that is named for a point may lie beside it.", "If the real crystal has a gap, even HSE06 may leave it too narrow or closed, since the structure was relaxed without one, which can move the bonds that set it.", "The undoped values hang on the overlap, and the coefficient above all on the assumption that electrons and holes have the same relaxation time.", "The highest power factor is sought among the dopings of 10¹⁷ to 10²¹ per cm³ that give the coefficient the carriers' own sign, and leave the Fermi level within 0.5 eV of the overlap. At 300, 600 and 900 K it is still rising at one of those limits. At 300, 600 and 900 K its coefficient is under 100 μV/K in size, so the carriers' own conduction of heat would leave a poor thermoelectric."]}, "run_times": {"this_property": ["r²SCAN+SOC single point with band energies, 4 runs (12 atoms, 384 k-points): from 38 s (bands at 24 k-points) to 1.7 min (bands at 243 k-points) on 16 vCPUs (AMD EPYC), summing to 4.8 min.", "BoltzTraP2, band interpolation and Boltzmann transport (12 atoms, 20 bands, 503 irreducible k-points): 28 s on 4 vCPUs (AMD EPYC).", "BoltzTraP2, band interpolation and search for valleys (12 atoms, 20 bands, 503 irreducible k-points): 22 s on 4 vCPUs (AMD EPYC).", "Together these used 81 vCPU-minutes."]}}